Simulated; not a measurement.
{"formula": "Rb2PdTe2", "space_group": "Immm", "property": "Bader charges", "method": {"name": "r²SCAN+rVV10, with Bader's analysis of the density", "program": "our DFT code", "known_error": "In our tests on over 100 crystals, our DFT code's and VASP's mean charges of an element differed by 0.01 e in the median, and by about 0.3 e at most, in perchlorates, where our DFT code's match a calculation with all the electrons."}, "notes": ["A Bader charge is not an oxidation state: in a salt it's usually smaller, and in an alloy it also counts how the atoms share the space.", "Our own script averages the atoms' charges, and gives any maximum of the density on a bond between two like atoms of a non-metal or metalloid to those atoms.", "The values leave out spin–orbit coupling.", "The remaining notes are on the crystal's structure and ground state.", "Without spin–orbit coupling, a narrow gap in r²SCAN+rVV10 of a compound of Sb, Te, Hg or Tl can be too wide as well as too narrow.", "With spin–orbit coupling a gap in r²SCAN+rVV10 is usually too narrow, so it needn't be nearer the real one than the gap without."], "values": {"mean_charges_e": {"Rb": 0.77, "Pd": -0.23, "Te": -0.65}, "mean_basin_volumes_Å3": {"Rb": 29.5, "Pd": 25.7, "Te": 44.1}}, "structure": {"cell": {"a": 4.028, "b": 8.082, "c": 10.614}, "sites": [["Rb", "4i", 0, 0, 0.3013], ["Pd", "2b", 0, 0.5, 0.5], ["Te", "4g", 0, 0.2155, 0]], "relaxed_in": "r²SCAN+rVV10", "starting_structure": "a calculated one from the Materials Project"}, "ground_state": {"method": "r²SCAN+rVV10", "program": "our DFT code", "energy_above_hull_meV_per_atom": 0, "magnetic_order": "none"}, "run_times": {"this_property": ["Our DFT code, r²SCAN+rVV10 single point with Bader charges (5 atoms, 288 k-points): 18 s on 4 vCPUs (AMD EPYC)."]}}